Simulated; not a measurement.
{"material": "Al₀.₃₁₂₅Ga₀.₆₈₇₅N/In₀.₁₂₅Ga₀.₈₇₅N on Mg₀.₀₆₂₅Zn₀.₉₃₇₅O(0001)", "family": "junctions of wurtzite nitrides and oxides", "design": {"substrate": "Mg0.0625Zn0.9375O", "face": "0001", "first": "Al0.3125Ga0.6875N", "second": "In0.125Ga0.875N"}, "junction": "Al₀.₃₁₂₅Ga₀.₆₈₇₅N/In₀.₁₂₅Ga₀.₈₇₅N on Mg₀.₀₆₂₅Zn₀.₉₃₇₅O(0001)", "substrate": "Mg0.0625Zn0.9375O", "face": "0001", "method": "VASP. Each layer is strained to the substrate's lattice and relaxed in r²SCAN+rVV10. Its band edges are HSE06's, plus the shift that spin–orbit coupling gives the valence edge in r²SCAN. A superlattice of the two, relaxed in r²SCAN, lines them up. An alloy's conduction edge is the centre of its lowest unfolded valley.", "check_against_measurements": {"summary": "Against ten measured wurtzite junctions, all with GaN or ZnO as one side, changes in the barrier for holes were worse than predicting none. That comes from ScAlN on GaN, which missed a second-hand value (Jin et al., 2020, as quoted by Lonergan et al., 2026) by 0.79 eV. Our DFT code gives the same barrier within 0.01, and the cause is unchecked. Scandium was left out of these rules after that was seen. The other nine missed by 0.07 on average, where their measured barriers average only 0.11 and none is over 0.25, so they miss the bar too. Of four barriers for electrons, two came out at about half the measured value, and one at over twice it. Larger barriers are unchecked, and the gaps weren't scored.", "properties": {"barrier for electrons": {"bar": "missed, with only four measured junctions against the six needed, which were 0.18 eV off on barriers that average 0.33", "least_change_taken_as_resolved": "0.35 eV"}, "barrier for holes": {"bar": "missed, with an error in a change of 0.25 eV, or 0.09 without one junction with scandium, where predicting no change has 0.17 and the bar is half of that", "least_change_taken_as_resolved": "0.35 eV"}}, "failed": {"barrier for holes, counting one junction with scandium, which was then left out of the family": "an error in a change of 0.25 eV, against a bar of 0.09 and 0.17 for predicting no change"}}, "limits": "The atoms are at rest and the interfaces abrupt. Each layer is taken as coherent and uniform, whether or not it could be grown so. This method's gaps are mostly too small, by up to about 0.3 eV in cubic III–V compounds, 0.5 in cubic II–VI ones and 0.9 in ZnO, so it can close a narrow gap that is really open. On this polar face the layers' polarisation gives them fields. The barriers are the steps at the interfaces, without those. An alloy's small cell can split its top valence bands without any strain, which lifts its valence edge. The small cell also mixes the valleys, so the conduction edge can lie 0.3 eV above the cell's lowest level, and is then uncertain by about 0.1. The line-up is the mean over two cuts of the alloy's cell, of which the first is shown.", "definition": "A barrier is the step in energy that a carrier meets in passing from the first layer into the second, as the mean of the superlattice's two interfaces. For electrons it is the second layer's conduction edge less the first's, and for holes the first layer's valence edge less the second's.", "barriers_eV": {"HSE06": {"electrons": -0.621, "holes": -0.244}, "HSE06 with spin–orbit coupling": {"electrons": -0.621, "holes": -0.244}}, "alignment_as_calculated": "of type I, with both carriers in the second layer, though its smaller barrier is near enough to zero for the method's error to change the type", "fields_along_0001_in_the_superlattices_layers_MV_per_cm": [2.5, -2.1], "first_layer": {"material": "Al0.3125Ga0.6875N", "cell": "one special quasirandom structure of 32 atoms", "unstrained_a_by_Vegards_law_A": 3.157, "mean_strain_in_plane_percent": 2.28, "strain_along_growth_axis_percent": -0.99, "mean_tensile_stress_in_plane_GPa": 9.9, "mean_bond_lengths_A": {"Al–N": 1.919, "Ga–N": 1.968}, "band_gap_eV": {"HSE06": 3.547, "HSE06 with spin–orbit coupling": 3.548}, "HSE06_valleys_above_conduction_edge_eV": {"Γ": [0.0], "U": [1.97, 1.97, 1.97], "M": [2.52, 2.52, 2.54], "K": [2.87]}, "r2SCAN_splitting_of_top_two_valence_bands_by_strain_and_the_cells_low_symmetry_eV": 0.157, "structure_before_relaxing": {"cell_A": [[6.458, 0.0, 0.0], [-3.229, 5.593, 0.0], [0.0, 0.0, 10.093]], "symbols": ["Al", "N", "Ga", "N", "Al", "N", "Ga", "N", "Al", "N", "Ga", "N", "Ga", "N", "Ga", "N", "Ga", "N", "Al", "N", "Ga", "N", "Ga", "N", "Al", "N", "Ga", "N", "Ga", "N", "Ga", "N"], "positions_A": [[0.0, 1.864, 1.262], [0.0, 1.864, 3.154], [1.614, 0.932, 3.785], [1.614, 0.932, 0.631], [0.0, 1.864, 6.308], [0.0, 1.864, 8.2], [1.614, 0.932, 8.831], [1.614, 0.932, 5.677], [-1.614, 4.661, 1.262], [-1.614, 4.661, 3.154], [0.0, 3.729, 3.785], [0.0, 3.729, 0.631], [-1.614, 4.661, 6.308], [-1.614, 4.661, 8.2], [0.0, 3.729, 8.831], [0.0, 3.729, 5.677], [3.229, 1.864, 1.262], [3.229, 1.864, 3.154], [4.844, 0.932, 3.785], [4.844, 0.932, 0.631], [3.229, 1.864, 6.308], [3.229, 1.864, 8.2], [4.844, 0.932, 8.831], [4.844, 0.932, 5.677], [1.614, 4.661, 1.262], [1.614, 4.661, 3.154], [3.229, 3.729, 3.785], [3.229, 3.729, 0.631], [1.614, 4.661, 6.308], [1.614, 4.661, 8.2], [3.229, 3.729, 8.831], [3.229, 3.729, 5.677]]}, "structure_after_relaxing": {"cell_A": [[6.458, 0.0, 0.0], [-3.229, 5.593, 0.0], [0.0, 0.0, 10.128]], "symbols": ["Al", "N", "Ga", "N", "Al", "N", "Ga", "N", "Al", "N", "Ga", "N", "Ga", "N", "Ga", "N", "Ga", "N", "Al", "N", "Ga", "N", "Ga", "N", "Al", "N", "Ga", "N", "Ga", "N", "Ga", "N"], "positions_A": [[-0.003, 1.863, 1.256], [-0.038, 1.843, 3.151], [1.605, 0.931, 3.768], [1.575, 0.916, 0.689], [-0.005, 1.863, 6.297], [-0.002, 1.866, 8.2], [1.606, 0.936, 8.852], [1.578, 0.951, 5.728], [-1.613, 4.661, 1.242], [-1.612, 4.663, 3.135], [-0.0, 3.726, 3.757], [0.003, 3.724, 0.71], [-1.611, 4.66, 6.308], [-1.611, 4.659, 8.264], [0.002, 3.72, 8.863], [0.001, 3.687, 5.719], [3.231, 1.86, 1.254], [3.263, 1.841, 3.209], [4.851, 0.931, 3.767], [4.883, 0.912, 0.685], [3.236, 1.86, 6.296], [3.231, 1.863, 8.26], [4.852, 0.934, 8.855], [4.883, 0.952, 5.674], [1.613, 4.664, 1.254], [1.611, 4.705, 3.155], [3.228, 3.735, 3.756], [3.226, 3.769, 0.699], [1.613, 4.666, 6.298], [1.612, 4.661, 8.254], [3.227, 3.73, 8.863], [3.23, 3.731, 5.708]]}}, "second_layer": {"material": "In0.125Ga0.875N", "cell": "one special quasirandom structure of 32 atoms", "unstrained_a_by_Vegards_law_A": 3.227, "mean_strain_in_plane_percent": 0.06, "strain_along_growth_axis_percent": -0.0, "mean_tensile_stress_in_plane_GPa": 0.2, "mean_bond_lengths_A": {"Ga–N": 1.958, "In–N": 2.102}, "band_gap_eV": {"HSE06": 2.682, "HSE06 with spin–orbit coupling": 2.683}, "HSE06_valleys_above_conduction_edge_eV": {"Γ": [0.0], "U": [2.45, 2.42, 2.45], "M": [3.43, 3.42, 3.43], "K": [3.49]}, "r2SCAN_splitting_of_top_two_valence_bands_by_strain_and_the_cells_low_symmetry_eV": 0.02, "structure_before_relaxing": {"cell_A": [[6.458, 0.0, 0.0], [-3.229, 5.593, 0.0], [0.0, 0.0, 10.492]], "symbols": ["In", "N", "Ga", "N", "Ga", "N", "Ga", "N", "Ga", "N", "In", "N", "Ga", "N", "Ga", "N", "Ga", "N", "Ga", "N", "Ga", "N", "Ga", "N", "Ga", "N", "Ga", "N", "Ga", "N", "Ga", "N"], "positions_A": [[0.0, 1.864, 1.312], [0.0, 1.864, 3.279], [1.614, 0.932, 3.935], [1.614, 0.932, 0.656], [0.0, 1.864, 6.558], [0.0, 1.864, 8.525], [1.614, 0.932, 9.181], [1.614, 0.932, 5.902], [-1.614, 4.661, 1.312], [-1.614, 4.661, 3.279], [0.0, 3.729, 3.935], [0.0, 3.729, 0.656], [-1.614, 4.661, 6.558], [-1.614, 4.661, 8.525], [0.0, 3.729, 9.181], [0.0, 3.729, 5.902], [3.229, 1.864, 1.312], [3.229, 1.864, 3.279], [4.844, 0.932, 3.935], [4.844, 0.932, 0.656], [3.229, 1.864, 6.558], [3.229, 1.864, 8.525], [4.844, 0.932, 9.181], [4.844, 0.932, 5.902], [1.614, 4.661, 1.312], [1.614, 4.661, 3.279], [3.229, 3.729, 3.935], [3.229, 3.729, 0.656], [1.614, 4.661, 6.558], [1.614, 4.661, 8.525], [3.229, 3.729, 9.181], [3.229, 3.729, 5.902]]}, "structure_after_relaxing": {"cell_A": [[6.458, 0.0, 0.0], [-3.229, 5.593, 0.0], [0.0, 0.0, 10.496]], "symbols": ["In", "N", "Ga", "N", "Ga", "N", "Ga", "N", "Ga", "N", "In", "N", "Ga", "N", "Ga", "N", "Ga", "N", "Ga", "N", "Ga", "N", "Ga", "N", "Ga", "N", "Ga", "N", "Ga", "N", "Ga", "N"], "positions_A": [[-0.0, 1.851, 1.286], [-0.0, 1.761, 3.397], [1.618, 0.92, 3.963], [1.721, 0.885, 0.586], [0.0, 1.841, 6.596], [0.0, 1.854, 8.564], [1.637, 0.926, 9.149], [1.62, 0.919, 5.933], [-1.621, 4.676, 1.261], [-1.709, 4.723, 3.215], [-0.0, 3.764, 3.981], [0.0, 3.841, 0.604], [-1.636, 4.66, 6.597], [-1.633, 4.658, 8.542], [-0.0, 3.746, 9.145], [0.0, 3.727, 6.1], [3.229, 1.853, 1.301], [3.229, 1.861, 3.291], [4.84, 0.92, 3.963], [4.737, 0.885, 0.586], [3.229, 1.868, 6.547], [3.229, 1.875, 8.5], [4.821, 0.926, 9.149], [4.838, 0.919, 5.933], [1.621, 4.676, 1.261], [1.709, 4.723, 3.215], [3.229, 3.742, 3.907], [3.229, 3.716, 0.649], [1.636, 4.66, 6.597], [1.633, 4.658, 8.542], [3.229, 3.719, 9.183], [3.229, 3.73, 5.889]]}}, "superlattice_before_relaxing": {"cell_A": [[6.458, 0.0, 0.0], [-3.229, 5.593, 0.0], [0.0, 0.0, 30.936]], "symbols": ["Al", "N", "Ga", "N", "Al", "N", "Ga", "N", "Al", "N", "Ga", "N", "Ga", "N", "Ga", "N", "Ga", "N", "Al", "N", "Ga", "N", "Ga", "N", "Al", "N", "Ga", "N", "Ga", "N", "Ga", "N", "Al", "N", "Ga", "N", "Al", "N", "Ga", "N", "Ga", "N", "Al", "N", "Al", "N", "Ga", "N", "In", "N", "Ga", "N", "Ga", "N", "Ga", "N", "Ga", "N", "In", "N", "Ga", "N", "Ga", "N", "Ga", "N", "Ga", "N", "Ga", "N", "Ga", "N", "Ga", "N", "Ga", "N", "Ga", "N", "Ga", "N", "In", "N", "Ga", "N", "Ga", "N", "In", "N", "Ga", "N", "Ga", "N", "Ga", "N", "Ga", "N"], "positions_A": [[-0.003, 1.863, 1.256], [-0.038, 1.843, 3.151], [1.605, 0.931, 3.768], [1.575, 0.916, 0.689], [-0.005, 1.863, 6.297], [-0.002, 1.866, 8.2], [1.606, 0.936, 8.852], [1.578, 0.951, 5.728], [-1.613, 4.661, 1.242], [-1.612, 4.663, 3.135], [-0.0, 3.726, 3.757], [0.003, 3.724, 0.71], [-1.611, 4.66, 6.308], [-1.611, 4.659, 8.264], [0.002, 3.72, 8.863], [0.001, 3.687, 5.719], [3.231, 1.86, 1.254], [3.263, 1.841, 3.209], [4.851, 0.931, 3.767], [4.883, 0.912, 0.685], [3.236, 1.86, 6.296], [3.231, 1.863, 8.26], [4.852, 0.934, 8.855], [4.883, 0.952, 5.674], [1.613, 4.664, 1.254], [1.611, 4.705, 3.155], [3.228, 3.735, 3.756], [3.226, 3.769, 0.699], [1.613, 4.666, 6.298], [1.612, 4.661, 8.254], [3.227, 3.73, 8.863], [3.23, 3.731, 5.708], [-0.003, 1.863, 11.384], [-0.038, 1.843, 13.279], [1.605, 0.931, 13.896], [1.575, 0.916, 10.818], [-1.613, 4.661, 11.37], [-1.612, 4.663, 13.263], [-0.0, 3.726, 13.886], [0.003, 3.724, 10.838], [3.231, 1.86, 11.382], [3.263, 1.841, 13.337], [4.851, 0.931, 13.895], [4.883, 0.912, 10.813], [1.613, 4.664, 11.382], [1.611, 4.705, 13.283], [3.228, 3.735, 13.884], [3.226, 3.769, 10.827], [-0.0, 1.851, 16.478], [0.0, 1.761, 18.59], [1.618, 0.92, 19.156], [1.721, 0.885, 15.778], [0.0, 1.841, 21.788], [0.0, 1.854, 23.757], [1.637, 0.926, 24.341], [1.62, 0.919, 21.126], [-1.621, 4.676, 16.454], [-1.709, 4.723, 18.408], [-0.0, 3.764, 19.174], [0.0, 3.841, 15.797], [-1.636, 4.66, 21.79], [-1.633, 4.658, 23.735], [-0.0, 3.746, 24.337], [0.0, 3.727, 21.292], [3.229, 1.853, 16.494], [3.229, 1.861, 18.483], [4.84, 0.92, 19.156], [4.737, 0.885, 15.778], [3.229, 1.868, 21.739], [3.229, 1.875, 23.693], [4.821, 0.926, 24.341], [4.838, 0.919, 21.126], [1.621, 4.676, 16.454], [1.709, 4.723, 18.408], [3.229, 3.742, 19.1], [3.229, 3.716, 15.841], [1.636, 4.66, 21.79], [1.633, 4.658, 23.735], [3.229, 3.719, 24.375], [3.229, 3.73, 21.082], [-0.0, 1.851, 26.974], [0.0, 1.761, 29.085], [1.618, 0.92, 29.651], [1.721, 0.885, 26.274], [-1.621, 4.676, 26.95], [-1.709, 4.723, 28.903], [-0.0, 3.764, 29.669], [0.0, 3.841, 26.293], [3.229, 1.853, 26.989], [3.229, 1.861, 28.979], [4.84, 0.92, 29.651], [4.737, 0.885, 26.274], [1.621, 4.676, 26.95], [1.709, 4.723, 28.903], [3.229, 3.742, 29.595], [3.229, 3.716, 26.337]]}, "superlattice_after_relaxing": {"cell_A": [[6.458, 0.0, 0.0], [-3.229, 5.593, 0.0], [0.0, 0.0, 30.936]], "symbols": ["Al", "N", "Ga", "N", "Al", "N", "Ga", "N", "Al", "N", "Ga", "N", "Ga", "N", "Ga", "N", "Ga", "N", "Al", "N", "Ga", "N", "Ga", "N", "Al", "N", "Ga", "N", "Ga", "N", "Ga", "N", "Al", "N", "Ga", "N", "Al", "N", "Ga", "N", "Ga", "N", "Al", "N", "Al", "N", "Ga", "N", "In", "N", "Ga", "N", "Ga", "N", "Ga", "N", "Ga", "N", "In", "N", "Ga", "N", "Ga", "N", "Ga", "N", "Ga", "N", "Ga", "N", "Ga", "N", "Ga", "N", "Ga", "N", "Ga", "N", "Ga", "N", "In", "N", "Ga", "N", "Ga", "N", "In", "N", "Ga", "N", "Ga", "N", "Ga", "N", "Ga", "N"], "positions_A": [[-0.003, 1.843, 1.262], [-0.038, 1.826, 3.153], [1.605, 0.929, 3.782], [1.586, 0.898, 0.674], [-0.007, 1.862, 6.298], [-0.003, 1.867, 8.194], [1.602, 0.936, 8.855], [1.578, 0.951, 5.733], [-1.624, 4.659, 1.277], [-1.627, 4.662, 3.156], [-0.002, 3.719, 3.749], [0.002, 3.728, 0.84], [-1.609, 4.658, 6.314], [-1.61, 4.659, 8.262], [0.002, 3.718, 8.866], [-0.001, 3.684, 5.712], [3.232, 1.86, 1.244], [3.263, 1.839, 3.202], [4.85, 0.928, 3.778], [4.872, 0.896, 0.667], [3.234, 1.856, 6.311], [3.23, 1.861, 8.264], [4.855, 0.934, 8.856], [4.879, 0.952, 5.676], [1.623, 4.662, 1.287], [1.623, 4.704, 3.174], [3.226, 3.727, 3.782], [3.227, 3.771, 0.65], [1.607, 4.665, 6.301], [1.608, 4.662, 8.251], [3.226, 3.732, 8.856], [3.228, 3.726, 5.722], [-0.002, 1.866, 11.397], [-0.036, 1.848, 13.299], [1.631, 0.925, 13.875], [1.572, 0.917, 10.814], [-1.617, 4.66, 11.364], [-1.62, 4.658, 13.246], [0.001, 3.752, 13.883], [0.003, 3.724, 10.835], [3.231, 1.869, 11.365], [3.265, 1.854, 13.303], [4.829, 0.924, 13.87], [4.887, 0.914, 10.81], [1.617, 4.663, 11.374], [1.62, 4.7, 13.263], [3.228, 3.732, 13.893], [3.226, 3.773, 10.807], [-0.01, 1.849, 16.486], [-0.001, 1.763, 18.6], [1.621, 0.924, 19.156], [1.715, 0.884, 15.807], [0.001, 1.843, 21.786], [0.001, 1.854, 23.758], [1.639, 0.927, 24.332], [1.621, 0.922, 21.13], [-1.624, 4.677, 16.472], [-1.708, 4.726, 18.425], [0.003, 3.766, 19.173], [-0.0, 3.844, 15.832], [-1.636, 4.662, 21.785], [-1.633, 4.659, 23.733], [0.0, 3.748, 24.326], [0.001, 3.729, 21.296], [3.236, 1.851, 16.487], [3.233, 1.863, 18.486], [4.839, 0.924, 19.161], [4.74, 0.882, 15.748], [3.229, 1.871, 21.736], [3.229, 1.876, 23.692], [4.82, 0.927, 24.332], [4.838, 0.922, 21.133], [1.623, 4.685, 16.462], [1.711, 4.73, 18.419], [3.229, 3.743, 19.101], [3.228, 3.723, 15.86], [1.636, 4.661, 21.788], [1.634, 4.659, 23.735], [3.23, 3.719, 24.368], [3.229, 3.731, 21.086], [0.001, 1.853, 26.955], [0.001, 1.763, 29.07], [1.618, 0.92, 29.637], [1.724, 0.885, 26.27], [-1.62, 4.676, 26.938], [-1.71, 4.723, 28.894], [0.002, 3.765, 29.644], [0.0, 3.843, 26.286], [3.23, 1.855, 26.982], [3.229, 1.864, 28.978], [4.841, 0.918, 29.634], [4.736, 0.886, 26.269], [1.622, 4.676, 26.935], [1.712, 4.723, 28.89], [3.229, 3.746, 29.587], [3.23, 3.717, 26.333]]}, "run_times": ["r²SCAN+rVV10 relaxation of a strained layer in VASP, 2 runs (32 atoms): 1,429 to 2,725 s each on 16 vCPUs (AMD EPYC).", "r²SCAN and HSE06 levels of a strained layer in VASP, 2 runs (32 atoms): 2,208 to 5,506 s each on 16 vCPUs (AMD EPYC, Intel Xeon).", "r²SCAN levels of a strained layer, without and with spin–orbit coupling, in VASP, 2 runs (32 atoms): 935 to 1,989 s each on 16 vCPUs (AMD EPYC).", "r²SCAN relaxation of the superlattice in VASP, 2 runs (96 atoms): 1,600 to 3,860 s each on 60 vCPUs (AMD EPYC, Intel Xeon)."]}